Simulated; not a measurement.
{"material": "amorphous Ni₅₀B₃₈W₁₂", "nominal_atomic_percent": {"B": 38.0, "Ni": 50.0, "W": 12.0}, "how_its_cells_were_made": "The learned potential PET-MAD-S 1.6 cooled 6 melts of about 100 atoms (starting temperature 3400 to 3800 K) at 93 to 100 K/ps, with its pressure corrected to DFT's, to 45% of their starting temperature, and then to 300 K in a few ps. VASP, in r²SCAN at one k-point, without spin, then relaxed each glass's atoms and volume at 0 K. So fast a quench leaves more disorder than a real glass has, and the composition may really crystallise or unmix.", "cells": 6, "density": {"method": "The volume that VASP's r²SCAN gave after the learned potential's quench.", "known_error": "Against 31 measured amorphous metals it was 3% high on average, and its root-mean-square error in a change was 9%.", "g_per_cm3": 9.79}, "resistivity": {"method": "Calculated by the Kubo–Greenwood formula, in r²SCAN without spin, by our plane-wave PAW DFT code, at 500 eV on a shifted 3×3×3 mesh. The formula's delta function is broadened to a half-width of 0.1 eV at 1/e of its height. The cells' conductivities are averaged over the axes and then over the cells. The structure is VASP's relaxed one, with no thermal motion, so the temperature enters only by the Fermi function. Spin–orbit coupling, localisation beyond the cell, and a real sample's impurities, voids and surfaces are left out.", "known_error": "It narrowly missed our bar on 93 measured amorphous metals with under 40% of Mn, Fe and Co. It was about 10% low on average, and the root-mean-square error of the logarithm was 26% (32% among films), against 53% for one constant. By a split made afterwards, the 71 that are based on transition metals give 21% against 28%, with 83% of clearly different pairs in the right order, where our bar is 85%. All ten that measure over 300 µΩ cm came out at 0.4 to 0.7 of that. Only one of the 93 held nitrogen, and none was a boride or phosphide of an early transition metal.", "numerical_tests": "In tests on other cells, a 4×4×4 mesh moved seven resistivities by −2 to +7%. In PBEsol, 200 atoms moved three glasses' by about 1%, and raised a better conductor's by 19%. Our own sum on VASP's matrix elements agreed within 3% in three cells, in r²SCAN and PBEsol.", "cautions": ["Some of these results are doubtful; see the notes after them."], "at_300_k_microohm_cm": 175.0, "its_standard_error_over_the_cells": 5.0, "by_cell_microohm_cm": {"1": 168.0, "2": 162.0, "3": 190.0, "4": 181.0, "5": 167.0, "6": 185.0}, "at_other_broadenings_microohm_cm": {"0.05 eV": 186.0, "0.2 eV": 171.0, "0.4 eV": 169.0}, "notes_on_the_results": {"cautions": ["In cell 3, the program found no broadening at which the conductivity is level at 300 K.", "Among the checked alloys that were calculated at 100 to 200 µΩ cm, one constant did as well as this method (22%), so a small difference from another such alloy may not be real."]}}, "thermal_conductivity": {"method": "The electrons' part is from the same Kubo–Greenwood sums, in r²SCAN without spin, by our plane-wave PAW DFT code. The vibrations' part is by the harmonic theory of Allen and Feldman, in r²SCAN without spin, by our plane-wave PAW DFT code. That relaxed the atoms of cells 1 and 2 again, and found the force constants by perturbation theory, at 500 eV and Γ with the levels smeared by 0.2 eV. They were interpolated to 4×4×4 wavevectors, and the theory's delta function was given a standard deviation of 0.82 to 0.84 meV. The structure is frozen at every temperature. Anharmonicity and the long free paths of sound waves are left out.", "known_error": "It failed our check on 17 totals from laboratories, with a root-mean-square error of the logarithm of 44%, against 42% for a guess from one resistivity for all. Without one paper's three Fe–Sn films, whose values are indirect, those are 27 and 39%. By a split made afterwards, the seven non-magnetic ones, all bulk glasses of Zr or Pd, give 9 and 15%, but are too few to judge by. The electrons' part has the resistivity's error. In five non-magnetic glasses the vibrations' part was 0.4 to 0.8 of what the measured total leaves after the Wiedemann–Franz law. Only room temperature was compared.", "total_at_300_k_w_per_m_k": 4.91, "electrons_part_at_300_k_w_per_m_k": 4.25, "their_lorenz_number_v2_per_k2": 2.48e-08, "vibrations_part_at_300_k_w_per_m_k": 0.66, "total_by_temperature_w_per_m_k": {"100 K": 1.86, "150 K": 2.67, "200 K": 3.44, "250 K": 4.18, "300 K": 4.91, "400 K": 6.35, "500 K": 7.78, "600 K": 9.21}}, "thermopower": {"method": "The same Kubo–Greenwood sums, in r²SCAN without spin, by our plane-wave PAW DFT code.", "known_error": "It isn't converged in the mesh or the broadening, and halving or doubling that flipped its sign in about a third of 270 alloys. In three papers' nine glasses, eight of them based on Ca or Ga, its sign was right, and its root-mean-square error was 4 µV/K, against 6 for guessing zero. It didn't follow their changes with composition.", "at_300_k_microvolt_per_k": -0.1, "its_standard_error_over_the_cells": 2.0, "at_other_broadenings_microvolt_per_k": {"0.05 eV": 2.6, "0.2 eV": 1.0}}, "density_of_states": {"method": "Our sums over the same levels, in r²SCAN without spin, by our plane-wave PAW DFT code, each broadened by exp(−x²/s²) with s = 0.15 eV, and counting both spins.", "known_error": "It wasn't checked against measurements. A measured Sommerfeld coefficient is larger than the bare one, by the electrons' coupling to vibrations and spins.", "at_the_fermi_level_per_ev_and_atom": 0.48, "bare_sommerfeld_coefficient_mj_per_k2_and_mole_of_atoms": 1.1, "by_depth_below_the_fermi_level_per_ev_and_atom": {"0.5 eV": 0.72, "1 eV": 1.12, "1.5 eV": 1.41, "2 eV": 1.28, "2.5 eV": 1.19, "3 eV": 1.24, "3.5 eV": 1.2, "4 eV": 0.92, "4.5 eV": 0.83, "5 eV": 0.62, "5.5 eV": 0.45, "6 eV": 0.36, "6.5 eV": 0.31, "7 eV": 0.26, "7.5 eV": 0.21, "8 eV": 0.15}}, "thermodynamics": {"method": "Our harmonic sums over the modes of cells 1 and 2, in r²SCAN without spin, by our plane-wave PAW DFT code, at constant volume and with no part for electrons or spins.", "known_error": "They weren't checked against measurements. They leave out anharmonicity, expansion, the glass transition and the configurational entropy.", "heat_capacity_j_per_g_k": {"100 K": 0.174, "150 K": 0.249, "200 K": 0.301, "250 K": 0.338, "300 K": 0.363, "400 K": 0.395, "500 K": 0.412, "600 K": 0.423}, "vibrational_entropy_at_300_k_j_per_k_and_mole_of_atoms": 22.9, "zero_point_energy_mev_per_atom": 58.1}, "run_times": ["r²SCAN ground state and Kubo–Greenwood sums in our DFT code, 6 runs (100 atoms): 99 to 118 s each on 16 vCPUs (AMD EPYC).", "r²SCAN relaxation, perturbation theory and Allen–Feldman sums in our DFT code, 2 runs (100 atoms): 436 to 439 s each on 16 vCPUs (AMD EPYC)."]}